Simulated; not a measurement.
{"formula": "Ta3AsSe3", "space_group": "P6_3/m", "property": "optical response and colour of a metal", "method": {"name": "r²SCAN", "program": "dft", "known_error": "In our tests on 21 metals, its reflectance near 633 nm missed the measured one by 4 percentage points in the median, but by 19 to 28 in copper, TiN and AuAl₂, and in an earlier test by 38 in VN."}, "notes": ["The spectrum is that of independent particles, without local fields or spin–orbit coupling. The free electrons' damping isn't calculated, but taken as 0.1 eV. The transitions between bands are smeared by 0.1 eV, and their lifetimes, which would smooth peaks and dips, are left out.", "A reflectance is a flat surface's at normal incidence, and the colour is that of its mirror reflection in daylight. They and ε are means over polarisations. The film is free-standing and has that mean ε, and the sunlight is AM1.5G. The sphere is far smaller than the wavelength, and a value for a range is a mean over photon energy.", "The lowest plasmon is taken as the first energy at which ε₁ rises through zero with an ε₂ under 2, or under 5 if that zero is sharp. The strongest peak of energy loss can lie far higher. Over 8 eV ε₁ often grazes zero, so the plasmon can be many eV wide, and another zero could have counted. Its energy hasn't been tested against measurement."], "structure": {"cell": {"a": 10.011, "c": 3.453}, "sites": [["Ta", "6h", 0.4939, 0.116, 0.25], ["As", "2c", "1/3", "2/3", 0.25], ["Se", "6h", 0.3382, 0.2815, 0.25]], "relaxed_in": "r²SCAN", "starting_structure": "a guess, made by putting other elements into another crystal's structure, and relaxing or resizing it with learned potentials"}, "values": {"unscreened_plasma_energy_of_free_electrons_eV": 1.64, "least_unscreened_plasma_energy_over_polarisations_eV": 1.25, "polarisation_of_plasmon_and_onset": "along c", "lowest_plasmon_eV": 20.94, "interband_onset_eV": null, "reflectance_percent": {"450 nm": 35, "550 nm": 41, "633 nm": 43, "650 nm": 44}, "permittivity_at_633_nm": {"ε1": 6.9, "ε2": 14}, "interband_ε2": {"0.5 eV": 31, "0.75 eV": 18, "1 eV": 13, "1.25 eV": 14, "1.5 eV": 16, "2 eV": 14, "3 eV": 8.9, "5 eV": 10}, "colour_CIELAB": {"L*": 70, "a*": 1, "b*": 6, "C*": 6}, "sunlight_absorbed_by_an_opaque_piece_percent": 58, "daylight_through_a_10_nm_film_percent": 35, "width_of_hyperbolic_range_eV": 0.0, "absorption_of_a_small_sphere_in_water_um2_per_um3": {"400 to 700 nm": 15, "700 to 1350 nm": 5.4}, "mean_interband_ε2_from_800_to_2500_nm": 17}, "ground_state": {"method": "r²SCAN", "program": "dft", "energy_above_hull_meV_per_atom": 0, "magnetic_order": "none"}, "notes_on_the_results": {"notes": ["The free electrons' plasma energy is 1.64 eV (1.3 across c and 2.2 along c). The plasmon is given for light polarised along c, where the crystal conducts best. That polarisation's ε₁ first rises through zero at 0.81 eV, but with an ε₂ of 13 that is too damped to count as a plasmon. The lowest zero that is sharp, or has little loss, is the plasmon at 20.94 eV.", "Up to 8 eV, the mean ε₂ of the transitions between bands has local peaks of 16 at 1.5 eV, 11 at 4.6 eV and 11 at 6.3 eV. For light polarised along c, the ε₂ of the transitions between bands is already over 1 at 0.3 eV, the lowest energy that is looked at, so no onset is given. A clear window, in which it stays under 1 just above the plasmon, is looked for only where the plasmon lies under 5 eV.", "At 633 nm, depending on the polarisation, it reflects 42% across c and 46% along c, a contrast of 3 points by the unrounded values.", "Between 0.5 and 5 eV, a small sphere of it in water absorbs with its most prominent peak at 3.20 eV, where its cross-section for each volume is 23 μm² per μm³ and ε is 3.5 + 7.5i for the polarisation that absorbs most. By 5 eV that cross-section has risen further, to 34. The sphere's plasmon needs ε₁ near −3.5 and a small ε₂.", "From 4.72 eV to 5.91 eV, ε₁ is negative for one polarisation and positive for another, and that is the widest of several such stretches. But to count as hyperbolic it has to be larger in size than ε₂ in both, and no such range is 0.05 eV wide. Within that stretch it comes nearest at 5.24 eV, where ε is 5.1 + 9.2i across c and −3.4 + 8.6i along c."]}, "run_times": {"this_property": ["r²SCAN single point with independent-particle optics (14 atoms, 325 k-points, 218 bands, k·p interpolation between the k-points): 2.2 min on 4 vCPUs (AMD EPYC)."]}}